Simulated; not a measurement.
{"formula": "La2B8O15", "space_group": "P2/c", "property": "refractive index and optical absorption", "method": {"name": "r²SCAN by independent particles, moved to HSE06's gap, without excitons, local fields, phonons or spin–orbit coupling", "program": "dft", "known_error": "In our tests on 54 crystals with direct gaps over 1.2 eV, it missed the refractive index measured below the gap by 3% on average, while Abbe numbers were about a quarter too high, and absorption near the edge was often only half the measured."}, "notes": ["r²SCAN misplaces the f levels of La, so the transitions from or to them are unreliable.", "The onsets share the error of HSE06's gap. In our tests on 19 crystals other than halides to which it gave over 6 eV, HSE06 missed the measured gap, mostly an edge of absorption, by 0.65 eV on average, and was usually too narrow.", "The remaining notes are on the crystal's structure and ground state.", "The gap in r²SCAN is typically 20 to 30% too narrow, by our tests."], "caution": "Some of these results are doubtful; see the notes after them.", "values": {"refractive_index_at_long_wavelengths": 1.76, "electronic_permittivity": 3.11, "refractive_index_at_589_nm": 1.78, "birefringence_at_long_wavelengths": 0.009, "birefringence_at_589_nm": 0.009, "abbe_number": 86, "onset_of_direct_absorption_at_1_per_μm_eV": 7.15, "onset_above_band_gap_eV": 0.03, "onset_of_direct_absorption_at_10_per_μm_eV": 7.61, "direct_absorption_at_589_nm_per_μm": 0, "efficiency_of_an_ideal_solar_cell_0.5_μm_thick_by_direct_absorption_percent": 0.0}, "structure": {"cell": {"a": 9.203, "b": 4.221, "c": 12.517, "beta": 116.62}, "sites": [["La", "4g", 0.1444, 0.2339, 0.4475], ["B", "4g", 0.1072, 0.2862, 0.7043], ["B", "4g", 0.2838, 0.2305, 0.2345], ["B", "4g", 0.4048, 0.2823, 0.8733], ["B", "4g", 0.4157, 0.2081, 0.087], ["O", "2e", 0, 0.8467, 0.25], ["O", "4g", 0.0295, 0.2412, 0.5792], ["O", "4g", 0.1418, 0.3788, 0.2355], ["O", "4g", 0.2755, 0.1185, 0.7644], ["O", "4g", 0.2889, 0.2734, 0.123], ["O", "4g", 0.3407, 0.3085, 0.9607], ["O", "4g", 0.4266, 0.3777, 0.3388], ["O", "4g", 0.4454, 0.1277, 0.5916]], "relaxed_in": "r²SCAN", "starting_structure": "a calculated one from the Materials Project"}, "ground_state": {"method": "r²SCAN", "program": "dft", "energy_above_hull_meV_per_atom": 10, "magnetic_order": "none"}, "notes_on_the_results": {"notes": ["Every transition is moved up by 1.94 eV, which makes the least direct gap 7.13 eV, as in HSE06. That is also its band gap, to within 0.02 eV.", "The transition across r²SCAN's least direct gap, at Γ, is weak: its Kane energy 2|p|²/m is 0.09 eV, as a mean over polarisations. That is summed over the 2 transitions within about 0.03 eV of the lowest. The first transition at that point whose mean Kane energy is 1 eV or more lies 2.70 eV higher.", "Some polarisation reaches 1 per μm at 7.13 eV, and at 7.26 eV all of them do, a spread of 0.13 eV. The first polarisation lies at 9° from c and the last at 45° from a, 63° apart.", "Up to 14 eV, the mean ε₂, smoothed, has peaks of 0.86 at 7.9 eV, 3.1 at 11.8 eV and 2.7 at 13.1 eV.", "Spin–orbit coupling, which is left out, narrows the band gap by 0.06 eV, and may move the onsets by as much."]}, "run_times": {"this_property": ["HSE06 single point with band energies (50 atoms, 18 k-points, bands at 3 k-points): 50 s on 16 vCPUs (AMD EPYC).", "r²SCAN single point with independent-particle optics, 2 runs (50 atoms, 48 k-points): 17 s (1 k-point for the optics, 126 empty bands) and 13 min (160 empty bands) on 16 vCPUs (AMD EPYC).", "Together these used 3.7 vCPU-hours."]}}